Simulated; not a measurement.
{"step": "Rh(MeCp)(chd)* + H* → Rh(chd)* + MeCpH*", "abbreviations": {"MeCpH": "1-methylcyclopentadiene, C6H8", "MeCp": "methylcyclopentadienyl, C6H7", "chd": "1,3-cyclohexadiene, C6H8"}, "face": "Rh(100)", "about": "Part of a network of reactions for the thermal atomic layer deposition of Rh on itself. The slab was cut from the crystal at rev-vdW-DF2's lattice (a = 3.811 Å), and is 7.6 Å thick, with its lowest 60% of atoms held. In rev-vdW-DF2 its surface energy is 14% above that of the lowest face that was tried, (111). In rev-vdW-DF2's tests of this slab with Cl, CO and an adatom, a finer k-mesh than the energies' moved an energy of adsorption by up to 0.01 eV (0.6%), a wider cell (where the site was the same) by 0.007 eV (0.4%), and more held layers by 0.02 eV (1.1%), where the percentages are of those energies' mean size.", "method": "Plane-wave PAW DFT in our DFT code. rev-vdW-DF2 made the structures and vibrations, from starts that learned potentials proposed, and r²SCAN+rVV10, optB88-vdW and RPBE are single points on those structures. optB88-vdW is close kin to rev-vdW-DF2, so their agreement shows little, and RPBE has no dispersion, so it binds large fragments too weakly. A star marks what is adsorbed. Each fragment is alone in its cell on a clean face, where a film that grows is crowded and rough. Energies are electronic, with no zero-point energy unless they say so. The slab is Rh125, with its lowest 75 atoms held, in a cell of 1.82 nm² by 27.5 Å, with a dipole correction. Its k-mesh is 2×2 shifted for structures and 3×3 shifted for energies, which are extrapolated from a Gaussian smearing of 0.2 eV. Each energy had a search for lower electronic states. rev-vdW-DF2's also tested for a magnet, and the other methods have spin only where it found one. Wavenumbers are with the slab held still, so by the reduced mass the stretch of a bond to one of its atoms is too low, by up to about half where that atom is much the lighter. Reactants and products are each at their lowest found, and apart, from runs that aren't among those timed here. For a metal complex that any cycle doses, a whole silane, H2, O2, O3 and N2O, that is only among the forms in which it lands from the gas. Atoms count as bonded within 1.22 times the sum of their covalent radii plus 0.1 Å, and hollows of different stacking aren't told apart.", "search": "The learned potential PET-MAD began 64 scans, and refined the lowest. Another learned potential climbed from 32 copies of the lowest tops. DFT tried 4 of the lowest paths, and a lower one may exist. Moves between sites and conformers are taken to be faster than the step. One calculator jumped between all these structures, which is the likely cause of any warning on its trajectory's energy.", "known_errors": ["Against 15 barriers of small molecules on Ru, Rh, Ir and NiAl, derived from measurements (three are those of functionals that match molecular beams, one of them RPBE), the mean absolute error was 0.41 eV (46% of the mean size) in rev-vdW-DF2, 0.50 (55%) in r²SCAN+rVV10, 0.35 (39%) in optB88-vdW and 0.16 (18%) in RPBE. On average rev-vdW-DF2 put the 7 from the gas 0.56 eV (77%) too low, the 5 splittings on the surface 0.29 eV (31%) too low and the 3 recombinations 0.28 eV (22%) too high. In rev-vdW-DF2, 29 differences between them of over 0.2 eV (0.87 on average) were 58% off, and 86% had the right sign. So rev-vdW-DF2 missed our pass mark (0.2 eV and 25%, with differences under 50% off and 85% right in sign). RPBE met it. Trends between faces are barely tested. No measured case had a halogen, a precursor or a large ligand, or was on Mo or a silicide.", "In all 26 whole reactions that were checked against tabulated enthalpies (of metal halides, carbonyls and RuO₄), all four methods put the way from the gaseous precursor to the film too far uphill, by a mean 1.6 to 1.9 eV a molecule (47% to 57% of the mean size). Their spread doesn't show this error, and how it's shared among the steps is unknown.", "A random 162 steps were searched again on PET-MAD alone, about three times as hard and from another seed. In rev-vdW-DF2 its top was over 0.1 eV lower (about 14% of a typical barrier) in 24, and that much higher in 11. Only 10 of the lower ones were converged saddles that lead to the products, and those were at most 0.5 eV lower.", "As a test of the program alone, VASP made r²SCAN+rVV10 single points on the same structures for 1099 steps of smaller fragments without spin. Its barriers differed from our DFT code's by a mean 0.004 eV (0.6% of their mean size), and by at most 0.03."], "outcome": "On the lowest proposed path DFT couldn't converge this step's saddle, so the barrier is only an estimate, which may be too high or too low. The top is no stationary point: DFT relaxed it with its reacting coordinates held where PET-MAD's path was highest, and with springs on any other bond within the adsorbate that was about to part. ", "reaction_energy_eV": {"rev-vdW-DF2": -2.19, "r²SCAN+rVV10": -2.38, "optB88-vdW": -2.2, "RPBE": -1.29, "range": "1.09 eV, 54% of their mean size (0.19 eV without RPBE)", "signs": "agree"}, "in_rev-vdW-DF2": {"apart": {"Rh(MeCp)(chd)*": "C to 1 Rh (×5)", "H*": "H to 2 Rh", "Rh(chd)*": "Rh to 4 Rh; C to 1 Rh (×2)", "MeCpH*": "C to 1 Rh (×4); H to 1 Rh"}, "at_the_top": {"bonds_to_the_slab_Å": {"C6–Rh(s)": [2.29], "C7–Rh(s)": [2.17], "C9–Rh(s)": [2.2], "C11–Rh(s)": [2.2], "C13–Rh(s)": [2.35], "H29–Rh(s)": [1.81, 1.82]}, "own_bonds_Å": {"Rh1–C6": 2.5, "C2–C6": 1.51, "C6–C7": 1.48, "Rh1–C9": 2.47, "C7–C9": 1.49, "Rh1–C11": 2.14, "C9–C11": 1.48, "Rh1–C13": 2.21, "C6–C13": 1.47, "C11–C13": 1.48, "Rh1–C15": 2.12, "Rh1–C17": 2.11, "C15–C17": 1.43, "Rh1–C19": 2.12, "C17–C19": 1.43, "C19–C21": 1.51, "C21–C24": 1.54, "Rh1–C27": 2.12, "C15–C27": 1.43, "C24–C27": 1.51}, "bader_charge_e": -0.03, "bader_charges_e": {"Rh1": 0.46, "C2": 0.03, "C6": -0.11, "C7": -0.1, "C9": -0.15, "C11": -0.22, "C13": -0.18, "C15": -0.09, "C17": -0.08, "C19": -0.06, "C21": 0.06, "C24": 0.06, "C27": -0.06}, "work_function_eV": {"clean": 5.37, "with_it": 3.97}, "d_band_centre_of_the_bonded_atoms_when_clean_eV": -1.69, "largest_move_of_a_slab_atom_Å": 0.12, "wavenumbers_cm-1": "27 30 43 60 64 73 90 107 122 144 154 177 194 237 263 311 346 382 389 409 427 498 511 532 558 578 599 683 707 713 772 775 800 809 818 824 834 861 864 886 905 912 925 953 980 981 992 998 998 1051 1057 1100 1111 1126 1167 1173 1219 1221 1243 1248 1262 1303 1322 1338 1346 1388 1397 1407 1410 1421 1441 1445 2819 2906 2916 2926 2956 2973 2990 3007 3013 3033 3038 3042 3081 3082 3095"}}, "notes": ["Rh(MeCp)(chd)* is taken as it lands from the gas, with no full bond from its Rh to the slab. A form with one may be much lower, and may be the one in which it lands on another face.", "Whatever has over nine atoms other than H is in a wider cell than the rest. Each energy is taken against its own cell's clean slab."], "run_times": ["a search for a fragment's poses with the learned potential PET-MAD (153 atoms): 1,445 s on 16 vCPUs (Intel Xeon).", "a search for a step's saddles with the learned potential PET-MAD (154 atoms): 10,730 s on 16 vCPUs (Intel Xeon).", "rev-vdW-DF2 search for a saddle and its ends in our DFT code, with the learned potential PET-MAD choosing the steps (154 atoms): 26,945 s on 16 vCPUs (Intel Xeon).", "rev-vdW-DF2 relaxation of a slab in our DFT code (125 atoms): 209 s on 16 vCPUs (Intel Xeon).", "a run of our DFT code that needed more memory, 2 runs (125 to 154 atoms): 383 to 1,071 s each on 16 vCPUs (Intel Xeon).", "rev-vdW-DF2 single point on a slab in our DFT code, with a search for lower electronic states, 2 runs (125 to 154 atoms): 689 to 957 s each on 32 vCPUs (Intel Xeon).", "r²SCAN+rVV10 single point on a slab in our DFT code, with a search for lower electronic states, 2 runs (125 to 154 atoms): 551 to 1,374 s each on 16 vCPUs (Intel Xeon).", "optB88-vdW single point on a slab in our DFT code, with a search for lower electronic states, 2 runs (125 to 154 atoms): 184 to 224 s each on 16 vCPUs (AMD EPYC).", "RPBE single point on a slab in our DFT code, with a search for lower electronic states, 2 runs (125 to 154 atoms): 101 to 266 s each on 16 vCPUs (AMD EPYC).", "rev-vdW-DF2 single point on a slab in our DFT code, with a search for lower electronic states (125 atoms): 273 s on 16 vCPUs (Intel Xeon).", "searches for saddles and their ends with a learned potential, and not DFT (154 atoms): 29 s on one shared H100.", "rev-vdW-DF2 force constants of an adsorbate by finite differences in our DFT code, 5 runs (154 atoms): 1,603 to 5,676 s each on 16 vCPUs (AMD EPYC, Intel Xeon)."]}